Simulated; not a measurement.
{"formula": "NiO2", "space_group": "P-3m1", "property": "Seebeck coefficient against doping and temperature", "of": {"carriers": "holes"}, "method": {"name": "Boltzmann equation at a constant relaxation time, on r²SCAN+U's bands with spin–orbit coupling and without rVV10", "program": "The DFT code and BoltzTraP2 26.3.1"}, "notes": ["BoltzTraP2 interpolated the bands from 387 k-points that symmetry leaves distinct, and misses further points near the edges by about 1 meV.", "Each mass is that of one parabolic band with as many holes and the same conductivity or Seebeck coefficient. Those are of the holes alone, and count the undoped crystal's own among them.", "The values without an axis are for grains of all orientations side by side.", "While one sign of carrier conducts, the coefficient depends on how the relaxation time changes with energy, and not on its length. The second set of values has scattering in proportion to the density of states, which in doped crystals missed measurements by more, nearly always falling short, and sometimes had the wrong sign.", "Doping only moves the Fermi level in the static crystal's bands, which is crude at 10²¹ per cm³. Phonon drag and polarons are left out, and whether the crystal can be so doped or so heated isn't calculated.", "The remaining notes are on the crystal's structure and ground state.", "In a compound of low-spin Fe, Co or Ni without moments, the gap in r²SCAN+U+rVV10 can be too wide as well as too narrow."], "caution": "Some of these results are doubtful; see the notes after them.", "structure": {"cell": {"a": 2.77, "c": 4.35}, "sites": [["Ni", "1a", 0, 0, 0], ["O", "2d", "1/3", "2/3", 0.2171]], "relaxed_in": "r²SCAN+U+rVV10 (U = 2.4 eV on Ni)", "starting_structure": "a calculated one from the Materials Project"}, "values": {"net_doping_per_cm3": [1e+18, 1e+19, 1e+20, 1e+21], "seebeck_coefficient_microvolt_per_K": {"300 K": [777, 579, 381, 185], "600 K": [848, 650, 451, 255], "900 K": [816, 688, 490, 292]}, "seebeck_coefficient_with_scattering_by_density_of_states_microvolt_per_K": {"300 K": [758, 560, 362, 168], "600 K": [836, 638, 440, 246], "900 K": [687, 688, 493, 297]}, "seebeck_coefficient_by_axis_microvolt_per_K": {"a": {"300 K": [781, 583, 385, 190], "600 K": [856, 658, 460, 264], "900 K": [822, 696, 498, 301]}, "c": {"300 K": [769, 571, 372, 176], "600 K": [828, 630, 431, 233], "900 K": [800, 664, 466, 268]}}, "conductivity_over_relaxation_time_1e18_per_ohm_m_s": {"300 K": [0.01, 0.1, 1.0, 10], "600 K": [0.0095, 0.095, 0.95, 9.4], "900 K": [0.0095, 0.091, 0.91, 9.0]}, "conductivity_over_relaxation_time_by_axis_1e18_per_ohm_m_s": {"a": {"300 K": [0.01, 0.1, 1.0, 10], "600 K": [0.01, 0.1, 1.0, 10], "900 K": [0.011, 0.1, 1.0, 10]}, "c": {"300 K": [0.01, 0.1, 1.0, 9.8], "600 K": [0.0084, 0.084, 0.84, 8.1], "900 K": [0.0075, 0.072, 0.72, 7.0]}}, "undoped_seebeck_coefficient_microvolt_per_K": {"900 K": -403}, "undoped_seebeck_coefficient_with_scattering_by_density_of_states_microvolt_per_K": {"900 K": -690}, "undoped_seebeck_coefficient_by_axis_microvolt_per_K": {"a": {"900 K": -416}, "c": {"900 K": -364}}, "undoped_conductivity_over_relaxation_time_1e18_per_ohm_m_s": {"900 K": 0.0038}, "undoped_conductivity_over_relaxation_time_by_axis_1e18_per_ohm_m_s": {"a": {"900 K": 0.0043}, "c": {"900 K": 0.0028}}, "undoped_carriers_of_each_sign_per_cm3": {"900 K": 1.2e+17}, "fermi_level_below_the_valence_band_top_eV": {"300 K": [-0.18, -0.12, -0.06, 0.01], "600 K": [-0.4, -0.28, -0.16, -0.03], "900 K": [-0.64, -0.46, -0.28, -0.09]}, "conductivity_mass_in_electron_masses": {"300 K": [2.7, 2.7, 2.7, 2.8], "600 K": [3.0, 3.0, 3.0, 3.0], "900 K": [3.1, 3.1, 3.1, 3.1]}, "seebeck_mass_in_electron_masses": {"300 K": [9.0, 9.0, 8.9, 8.5], "600 K": [7.8, 7.8, 7.8, 7.6], "900 K": [7.0, 7.0, 7.0, 6.9]}, "highest_power_factor_over_relaxation_time_1e10_W_per_m_K2_s": {"300 K": 35, "600 K": 61, "900 K": 77}, "doping_at_that_power_factor_per_cm3": {"300 K": 1e+21, "600 K": 1e+21, "900 K": 1e+21}, "seebeck_coefficient_at_that_power_factor_microvolt_per_K": {"300 K": 185, "600 K": 255, "900 K": 292}, "gap_of_these_bands_eV": 1.5}, "ground_state": {"method": "r²SCAN+U+rVV10", "program": "dft", "energy_above_hull_meV_per_atom": 156, "magnetic_order": "none"}, "notes_on_the_results": {"notes": ["The undoped crystal's own electrons and holes change the coefficient by 10 μV/K or more up to 10¹⁸ per cm³ at 900 K, and the second set's often at heavier doping and lower temperature too. Those values hang on the gap, and on giving electrons and holes the same relaxation time. HSE06 gives these bands a gap of 2.49 eV.", "The bands have a gap of 1.50 eV, against a gap of 1.50 eV without spin–orbit coupling.", "Within 0.3 eV of their top, the valence bands have maxima at a point near k = (0, 0.18, 0.11) (one valley). Here k is in the reciprocal axes of the conventional cell. Valleys with a barrier of under 15 meV between them count as one.", "The undoped values hang on the gap, and the coefficient above all on the assumption that electrons and holes have the same relaxation time. At 300 and 600 K the gap is too wide for the sums to give them.", "The highest power factor is sought among the dopings of 10¹⁷ to 10²¹ per cm³ that give the coefficient the carriers' own sign, and leave the Fermi level within 0.5 eV of the gap. At 300, 600 and 900 K it is still rising at one of those limits."], "on_the_method": {"known_error": "In our only tests with gaps over 1 eV in r²SCAN, on three oxides and TiCoSb, whose gaps reach 2.2 eV, it fell short of all 14 measured coefficients, typically by a third."}}, "run_times": {"this_property": ["r²SCAN+U single point, 2 runs (3 atoms): 4 s (384 k-points) and 5 s (1,521 k-points) on 4 vCPUs (AMD EPYC).", "r²SCAN+U single point with band energies, 3 runs (3 atoms, 1,521 k-points): from 5 s (bands at 37 k-points) to 6 s (bands at 256 k-points) on 4 vCPUs (AMD EPYC), summing to 16 s.", "r²SCAN+U+SOC single point with band energies, 2 runs (3 atoms, 384 k-points): 17 s (bands at 161 k-points) and 20 s (bands at 266 k-points) on 4 vCPUs (AMD EPYC).", "BoltzTraP2, band interpolation and Boltzmann transport (3 atoms, 6 bands, 387 irreducible k-points): 14 s on 4 vCPUs (Intel Xeon).", "BoltzTraP2, band interpolation and search for valleys (3 atoms, 6 bands, 387 irreducible k-points): 4 s on 4 vCPUs (Intel Xeon).", "Together these used 5.3 vCPU-minutes."]}}